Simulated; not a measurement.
{"formula": "Sr2Ca2Bi2Se", "space_group": "I4/mmm", "property": "refractive index and optical absorption", "method": {"name": "r²SCAN with spin–orbit coupling, by independent particles, with the shift that would give HSE06's gap without the coupling, and without excitons, local fields or phonons", "program": "dft", "known_error": "In our tests it missed 15 measured gaps of compounds of Tl, Pb or Bi by 0.4 eV on average, mostly too low, and eight refractive indices were 4% too high."}, "notes": ["Each transition is smeared by 0.1 eV, which limits how well an onset is placed.", "The remaining notes are on the crystal's structure and ground state.", "The ground state's two gaps alone don't show whether spin–orbit coupling has inverted the bands.", "Without spin–orbit coupling, the gap in r²SCAN+rVV10 of a compound of Pb, Bi or Po can be far wider than the real one, as it is in PbTe and Bi₂Te₃.", "With spin–orbit coupling a gap in r²SCAN+rVV10 is usually too narrow, unless the bands are inverted, so it needn't be nearer the real one than the gap without."], "structure": {"cell": {"a": 5.328, "c": 17.425}, "sites": [["Sr", "4e", 0, 0, 0.1771], ["Ca", "4c", 0, 0.5, 0], ["Bi", "4e", 0, 0, 0.3696], ["Se", "2a", 0, 0, 0]], "relaxed_in": "r²SCAN+rVV10", "starting_structure": "a calculated one from the Alexandria database"}, "values": {"refractive_index_at_long_wavelengths": 3.32, "electronic_permittivity": 11.0, "refractive_index_at_589_nm": 3.62, "refractive_index_at_589_nm_by_polarisation": {"across c": 3.56, "along c": 3.75}, "birefringence_at_long_wavelengths": 0.194, "birefringence_at_589_nm": 0.194, "abbe_number": null, "onset_of_direct_absorption_at_1_per_μm_eV": 0.75, "onset_above_band_gap_eV": 0.21, "onset_of_direct_absorption_at_10_per_μm_eV": 1.41, "direct_absorption_at_589_nm_per_μm": 26, "efficiency_of_an_ideal_solar_cell_0.5_μm_thick_by_direct_absorption_percent": 14.7}, "ground_state": {"method": "r²SCAN+rVV10", "program": "dft", "energy_above_hull_meV_per_atom": 77, "magnetic_order": "none"}, "notes_on_the_results": {"notes": ["Every transition is moved down by 0.04 eV, which without the coupling would make the least direct gap 0.95 eV, as in HSE06. The coupling narrows r²SCAN's least direct gap by 0.42 eV, to 0.58 eV, which the shift makes 0.53 eV. It narrows r²SCAN's band gap by 0.42 eV, and the same change turns the 0.95 eV in HSE06 into 0.53 eV.", "Some polarisation reaches 1 per μm at 0.66 eV, and at 0.77 eV all of them do, a spread of 0.11 eV. By axis, it is first reached at 0.77 eV across c and 0.66 eV along c.", "Up to 8 eV, the mean ε₂, smoothed by 0.1 eV, has peaks of 12 at 2.4 eV, 12 at 3.1 eV and 9.5 at 4.0 eV.", "Light of 589 nm lies above the direct gap, so the index there is the real part of a complex one, which we haven't tested and which can change fast with the wavelength. The mean index doesn't rise from 656 nm to 486, where it is 3.58 and 2.99, so it has no Abbe number.", "Sunlight (AM1.5G) offers 65.6 mA/cm² above the band gap of 0.53 eV, of which a film 500 nm thick on a mirror, with no reflection at its front, absorbs 59.1. With only the radiative loss of a perfect absorber with that gap, a film's efficiency would be 14.7%.", "Without the coupling, by the same functional and shift, absorption would reach 1 per μm at 1.15 eV, which is 0.20 eV above its band gap of 0.95 eV; the spread between polarisations would be 0.18 eV; at 589 nm the absorption would be 23 per μm and the index 3.78; a film's efficiency would be 26.6%."]}, "run_times": {"this_property": ["r²SCAN single point, 2 runs (7 atoms): 10 s (147 k-points) and 11 s (36 k-points) on 4 vCPUs (Intel Xeon).", "r²SCAN single point with band energies, 2 runs (7 atoms, 100 k-points): 18 s (bands at 6 k-points) and 19 s (bands at 60 k-points) on 4 vCPUs (Intel Xeon).", "HSE06 single point with band energies (7 atoms, 75 k-points, bands at 1 k-point): 22 s on 16 vCPUs (Intel Xeon).", "r²SCAN+SOC single point with band energies (7 atoms, 75 k-points, with a search for the band edges over many further k-points): 5 s on 16 vCPUs (AMD EPYC).", "r²SCAN+SOC ground state and band symmetries (7 atoms, 6×6×6 k-mesh): 65 s on 16 vCPUs (Intel Xeon).", "r²SCAN+SOC single point with independent-particle optics (7 atoms, 147 k-points, 9,408-point k-mesh for the optics, 212 bands): 19 min on 16 vCPUs (Intel Xeon).", "r²SCAN single point with independent-particle optics (7 atoms, 147 k-points, 9,408-point k-mesh for the optics, 106 bands): 2.1 min on 16 vCPUs (Intel Xeon).", "r²SCAN single point with independent-particle optics (7 atoms, 147 k-points, 106 bands, k·p interpolation between the k-points): 60 s on 4 vCPUs (Intel Xeon).", "Together these used 6.2 vCPU-hours."]}}